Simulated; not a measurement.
{"formula": "Ca2TaN3", "space_group": "Cmc2_1", "property": "second-order optical susceptibility", "method": {"name": "r²SCAN perturbation theory to third order, for the electrons at low frequency with the ions held", "program": "The DFT code, with our own scripts for the figures over directions", "known_error": "In our tests on 17 crystals with gaps over 1.5 eV in r²SCAN, a main entry was typically 15% from the one measured with infrared light and at worst 3 times it, in NaNO₂, and small entries were far rougher."}, "notes": ["The response has local fields but no excitons, and keeps r²SCAN's own gap, which is about 3.4 eV on its k-mesh, though a mesh can miss the band edges.", "d is half of χ⁽²⁾, in Voigt's notation with x, y and z along a, b and c. Symmetry, and Kleinman's at low frequency, gives the entries that aren't listed, and all change sign in the inverted crystal.", "A powder's d is Kurtz and Perry's root mean square over orientations, which ignores phase matching. The largest d is a size, without its sign.", "The values leave out spin–orbit coupling.", "The remaining notes are on the crystal's structure and ground state.", "The gap in r²SCAN is typically 20 to 30% too narrow, by our tests.", "With spin–orbit coupling a gap in r²SCAN is usually too narrow, so it needn't be nearer the real one than the gap without."], "structure": {"cell": {"a": 11.34, "b": 6.696, "c": 5.123}, "sites": [["Ca", "8b", 0.1648, 0.1637, 0], ["Ta", "4a", 0, 0.3408, 0.4668], ["N", "4a", 0, 0.3747, 0.0876], ["N", "8b", 0.1428, 0.1914, 0.5249]], "relaxed_in": "r²SCAN", "starting_structure": "a calculated one from the Alexandria database"}, "values": {"powder_d_pm_per_V": 3.8, "largest_d_with_pump_and_harmonic_polarised_alike_pm_per_V": 8.71, "light_polarised_for_that_d": "along c", "d_pm_per_V": {"d33": -8.71, "d32": 3.27, "d31": 1.03}, "refractive_indices_for_light_polarised": {"along a": 2.23, "along b": 2.215, "along c": 2.273}, "miller_ratio_pm_per_V": 0.059}, "ground_state": {"method": "r²SCAN", "program": "dft", "energy_above_hull_meV_per_atom": 0, "magnetic_order": "none"}, "notes_on_the_results": {"notes": ["Miller's ratio is the powder's d over the cube of the mean linear susceptibility. The run bounds its own numerical error at 0.01 pm/V in an entry of d."]}, "run_times": {"this_property": ["r²SCAN DFPT Raman tensors and χ⁽²⁾ with their ground state (12 atoms, 3×3×3 k-mesh, 4×4×4 k-mesh for the density and further k-points of its own for the field's response): 60 s on 16 vCPUs (Intel Xeon)."]}}